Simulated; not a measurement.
{"formula": "TiMnPt2Ga2", "space_group": "P-3m1", "property": "magnetocrystalline anisotropy and orbital moments", "method": {"name": "r²SCAN with spin–orbit coupling, in the projected form, by second variation, summed by tetrahedra", "program": "dft", "known_error": "On 20 ferromagnetic metals in our tests, given their measured structures and orders, it had the measured easy direction for 16 and the anisotropy constant within a factor of two for 10, but another order can reverse its sign. r²SCAN has no unique form for spins that can tilt. On 60 random magnets with small cells, in the DFT code but with smearing, older PAW data and coarser k-meshes, the spin–orbit part in its multicollinear form, which we trust less, differed from the projected form's by a median of 21%, and had the other sign for 6. In the projected form, second variation came within 10% of self-consistent runs for 56 of the 58 of those that had both."}, "notes": ["The anisotropy field is 2K/M, the magnetic hardness is √(K/μ₀M²), and the bound on the energy product is for a coercivity as large as that field.", "With so heavy an element, second variation can be a third off a self-consistent result.", "The anisotropy is for 0 K, and includes the dipolar energy. We haven't tested the orbital moments against measurements.", "The remaining notes are on the crystal's structure and ground state.", "r²SCAN can give a metal moments that are too large, or that the real one lacks, and can choose the wrong order."], "values": {"anisotropy_constant_MJ_per_m3": 2.25, "anisotropy_energy_meV_per_magnetic_atom": 1.3, "easy_axis": "c", "direction_is_clear_of_the_k_point_error": true, "anisotropy_field_T": 16, "magnetic_hardness_parameter": 4.75, "bound_on_the_energy_product_kJ_per_m3": 25, "spin_magnetisation_T": 0.35, "orbital_moments_μB": {"spins along c": {"Ti": -0.023, "Mn": 0.027, "Pt": 0.017, "Ga": -0.004}, "spins along a": {"Ti": -0.006, "Mn": 0.012, "Pt": 0.008, "Ga": 0.0}}}, "structure": {"cell": {"a": 4.36, "c": 5.502}, "sites": [["Ti", "1a", 0, 0, 0], ["Mn", "1b", 0, 0, 0.5], ["Pt", "2d", "1/3", "2/3", 0.2542], ["Ga", "2d", "1/3", "2/3", 0.7467]], "relaxed_in": "r²SCAN", "starting_structure": "a calculated one from the Open Quantum Materials Database"}, "ground_state": {"method": "r²SCAN", "program": "dft", "energy_above_hull_meV_per_atom": 18, "magnetic_order": "ferrimagnetic"}, "notes_on_the_results": {"notes": ["Spin–orbit coupling is added to the collinear state by second variation. In r²SCAN the spin moments within atomic spheres are Ti −0.84, Mn 3.81, Pt 0.04, Ga −0.03 μB. The magnetic atoms are taken to be those of Mn.", "The easy axis is c. Spins at right angles to it, along a, cost 1.27 meV per magnetic atom more, so K = 2.25 MJ/m³, to within about 0.14 from the k-points and how they are summed.", "In meV per magnetic atom, the energy along a less that along c is made of +1.35 from spin–orbit coupling in second variation with smearing, +0.00 from removing the smearing and −0.08 from the dipolar fields between the atoms (without a sample's shape). Half the change in each element's spin–orbit energy is Ti +0.00, Mn +0.03, Pt +1.09, Ga +0.10. That splits what two elements cause together equally between them, and would add up to the first part if second order were exact.", "Orbital moments are means over a site's atoms, projected on orthogonalised (Löwdin) atomic orbitals, in second variation, and positive where parallel to the atom's spin.", "The dipolar part is summed over the spin density of the run without spin–orbit coupling. It leaves out each atom's field on itself, taking an atom to be all the points that lie nearest to it.", "In its projected form, r²SCAN sees the spin density only along the direction that is being tested, so a tilt of the spins away from that direction has no exchange field.", "The finest k-mesh has 14,175 points. The directions' energies are summed on it by tetrahedra, which have no smearing but converge more slowly with the k-mesh. The density, the spin and orbital moments and the elements' shares have a Gaussian smearing of 0.1 eV. The PAW data and the cutoff, of 627 eV, are the defaults of the DFT code."]}, "run_times": {"this_property": ["r²SCAN single point (6 atoms, 525 k-points, spin-polarised): 13 s on 4 vCPUs (Intel Xeon).", "NumPy and SciPy, dipolar sum over the spin density: 2 s on 4 vCPUs (Intel Xeon).", "r²SCAN single point with force-theorem magnetic anisotropy, continued from the converged state, 2 runs (6 atoms, 525 k-points, spin-polarised): 2.4 min (4,200-point k-mesh for the non-self-consistent bands) and 5.5 min (14,175-point k-mesh for the non-self-consistent bands) on 4 vCPUs (Intel Xeon).", "Together these used 32 vCPU-minutes."]}}